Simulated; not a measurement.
{"formula": "Nb2PdAl", "space_group": "P4/mmm", "property": "Bader charges", "method": {"name": "r²SCAN, with Bader's analysis of the density", "program": "our DFT code", "known_error": "In our tests on over 100 crystals, our DFT code's and VASP's mean charges of an element differed by 0.01 e in the median, and by about 0.3 e at most, in perchlorates, where our DFT code's match a calculation with all the electrons."}, "notes": ["A Bader charge is not an oxidation state: in a salt it's usually smaller, and in an alloy it also counts how the atoms share the space.", "Our own script averages the atoms' charges, and gives any maximum of the density on a bond between two like atoms of a non-metal or metalloid to those atoms.", "Electrons between the atoms, as in an electride, count as an atom's unless the density has a maximum there."], "structure": {"cell": {"a": 3.807, "c": 4.5}, "sites": [["Nb", "2e", 0, 0.5, 0.5], ["Pd", "1a", 0, 0, 0], ["Al", "1c", 0.5, 0.5, 0]], "relaxed_in": "r²SCAN", "starting_structure": "a calculated one from the Alexandria database"}, "values": {"mean_charges_e": {"Nb": 0.48, "Pd": -1.66, "Al": 0.71}, "mean_basin_volumes_Å3": {"Nb": 15.9, "Pd": 21.8, "Al": 11.6}}, "ground_state": {"method": "r²SCAN", "program": "our DFT code", "energy_above_hull_meV_per_atom": 87, "magnetic_order": "none"}, "run_times": {"this_property": ["Our DFT code, r²SCAN single point with Bader charges (4 atoms, 3,240 k-points): 26 s on 4 vCPUs (Intel Xeon)."]}}